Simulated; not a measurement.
{"formula": "NaBr", "space_group": "Fm-3m", "property": "relaxed structure and ground state", "method": {"name": "BEEF-vdW", "program": "VASP 6.6.1", "in_general": "The crystal is relaxed with density functional theory in VASP, a plane-wave PAW code, using BEEF-vdW, a nonlocal van der Waals functional that was trained on molecules, solids and surfaces, with spin. DFT starts from a learned potential's guess (PET-MAD or PET-OMat) where that lies near the starting structure, and from the starting structure too where the guess goes far. A few collinear magnetic orders are tried wherever a moment survives, and the relaxation keeps the starting symmetry unless such an order lowers it. All this is at 0 K, for perfectly ordered crystals, without zero-point energy, spin–orbit coupling or a Hubbard U. VASP gives the energies, forces and stresses, and our own optimiser moves the atoms and the cell, with the stress corrected for the finite cutoff."}, "structure": {"cell": {"a": 6.044}, "sites": [["Na", "4a", 0, 0, 0], ["Br", "4b", 0.5, 0.5, 0.5]], "relaxed_in": "BEEF-vdW", "starting_structure": "a measured one from the Crystallography Open Database", "before_relaxation": {"space_group": "Fm-3m", "cell": {"a": 5.974}, "sites": [["Na", "4a", 0, 0, 0], ["Br", "4b", 0.5, 0.5, 0.5]]}}, "values": {"volume_Å3_per_atom": 27.6, "density_g_per_cm3": 3.1, "formation_energy_eV_per_atom": -1.641, "band_gap_eV": 4.23, "least_direct_gap_eV": 4.23, "magnetic_order": "none"}, "measured": ["Measured at 305 K: a = 5.974 Å (Deshpande, Acta Crystallographica, 1961; COD 9007464). The relaxed volume is 3.6% larger."], "notes_on_the_results": {"notes": ["Relaxed NaBr: space group Fm-3m, 2 atoms in the primitive cell, 27.60 Å³ per atom, 3.10 g/cm³", "Neighbours: Na has 6 Br at 3.02 Å [NaBr₆ octahedron]. Br has 6 Na at 3.02 Å.", "Formation energy: −1.641 eV per atom, from bcc Na (space group Im-3m) and solid Br₂ (space group Cmce).", "Magnetism: no moments survive from a start with parallel spins.", "Band gap (BEEF-vdW): 4.23 eV, direct, at Γ."]}, "run_times": {"this_calculation": ["VASP, BEEF-vdW single point, 2 runs (2 atoms): 8 s (7×7×7 k-mesh) and 9 s (5×5×5 k-mesh, spin-polarised, light settings) on 16 vCPUs (AMD EPYC).", "The learned potential PET-OMat, finite-difference Hessian to precondition DFT's relaxation (2 atoms): 11 s on 4 vCPUs (AMD EPYC).", "VASP, BEEF-vdW relaxation (2 atoms, 5×5×5 k-mesh, 3 steps): 30 s on 16 vCPUs (Intel Xeon).", "VASP, BEEF-vdW single point with band energies (2 atoms, 6×6×6 k-mesh, bands at 47 k-points): 19 s on 16 vCPUs (AMD EPYC).", "Together these used 18 vCPU-minutes."]}}